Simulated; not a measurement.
{"material": "Au on InGaP₂(110)", "family": "semiconductors under one contact", "design": {"semiconductor": "InGaP2", "face": "(110)", "contact": "Au"}, "name": "Au on InGaP₂(110)", "semiconductor": "InGaP2", "semiconductor_face": "(110)", "contact": "Au", "contact_structure": "fcc", "contact_space_group": "Fm-3m", "spin": "none, so any magnetic order is left out", "terminating_element": null, "segregated_element": null, "method": "Periodic cells of alternating semiconductor and contact, each with two interfaces and its own orientation of the contact, which takes the strain. The learned potential PET-MAD chose each cell's endings and arrangement. Our DFT code then relaxed all but the semiconductor's middle in r²SCAN (PAW, 480 eV). A barrier joins r²SCAN's Fermi level to the bulk's HSE06 band edges through the electrostatic potential in that middle, with spin–orbit coupling in the valence edge. It and the interface energy are means of the cell's two interfaces. The interface energy is against the bulk semiconductor and the strained contact, whose strain energy is the learned potential's, at the chemical potentials given, which are in the middle of any range that is left free, and against the pure element for any added atoms. That with no reservoir has each cell at the potentials that favour it least, of those that the two crystals allow with the difference between the two mixed elements held as given. A relaxation has settled once its forces are under 0.12 eV/Å and the next step promises under 0.03 eV, or once they are under 0.35 eV/Å and two steps have gained under 0.03 eV.", "check_against_measurements": {"summary": "The calculated electron barriers were compared with 84 published values, for cleanly laid metals and a few silicides on 16 semiconductors, and their difference between two semiconductors under one contact was 0.42 eV off (root mean square), or 0.38 eV without two partly finished cases. Diamond, SiC, GaN and ZnO were then set aside, as their barriers had been 0.6 to 1.2 eV off in separate checks of changing the contact, and on the other eleven it was 0.30 eV off, against 0.58 eV for predicting none, with barriers that were 0.16 eV too low on average, and nearly 0.4 eV on ZnS, ZnTe and CdTe. The difference between two contacts on one III–V crystal was worse than predicting none, and so was that between two nitrides or other such compounds on Si or Ge. On Ge, counting a later comparison, six of the seven contacts that were calculated under 0.35 eV measure 0.49 to 0.60. The ordered alloys, InAs, GaSb, AlSb, AlP, BP, BAs, BeTe, CdSe, the polar faces of CdS, compound contacts on any of these but Si and Ge, hole barriers, interface energies and the effect of changing the face are unchecked.", "properties": {"electron barrier": {"bar": "missed, with an error in a change of 0.42 eV, against a bar of 0.40 and 1.50 for predicting no change, once two partly finished cases are counted", "least_change_taken_as_resolved": "0.45 eV"}}, "failed": {"a barrier's change between two contacts on one III–V crystal": "an error in a change of 0.22 eV, against a bar of 0.40 and 0.17 for predicting no change", "a barrier's change between two nitrides or other such compounds on Si or Ge": "an error in a change of 0.36 eV, against a bar of 0.40 and 0.26 for predicting no change"}}, "notes": ["every interface is clean and at 0 K; the search lets the outer 3 to 4 Å of each crystal mix, which for a reactive metal can take up most or all of the contact, as that may be only 11 Å thick", "the search is short and can miss the lowest arrangement, and the barriers have no image lowering or band bending", "the k-mesh is shifted to leave out the zone's centre, so states at a band's very edge aren't sampled; a negative barrier means that the Fermi level lies in the band, and its size is rough", "VASP supplied the band edges' small steps from the k-mesh to the true extrema, and the spin–orbit shift", "the two mixed elements' chemical potentials differ as the energies of formation of InP and GaP do, or as nearly as the contact allows", "InGaP₂ is an ordered crystal, which stands for the alloy with equal parts"], "caution": "Some of these results are doubtful; see the notes after them.", "electron_barrier_eV": 1.08, "hole_barrier_eV": 0.65, "hse06_band_gap_eV": 1.73, "interface_energy_J_per_m2": 0.48, "interface_energy_with_no_reservoir_J_per_m2": 0.65, "values_are": "means over the cells", "cells_without_a_result": 0, "barrier_standard_error_eV": 0.07, "barrier_standard_error_is": "from the 0.14 eV by which such a contact's cells usually scatter", "chemical_potentials_against_the_elements_eV": {"In": -0.35, "Ga": -0.64, "P": -0.35, "Au": 0.0}, "cells": [{"contact_face": "(110)", "contact_strains_percent": [-2.0, -3.0], "area_angstrom2": 45.7, "formula": "Au34Ga14In15P24", "electron_barrier_eV": 1.08, "hole_barrier_eV": 0.66, "interface_energy_J_per_m2": 0.43, "k_mesh": [4, 4, 1], "largest_force_eV_per_angstrom": 0.094, "relaxation_settled": true, "thickest_mixed_layer_angstrom": 1.3, "contact_atoms": 34, "contact_atoms_over_3.6_angstrom_from_the_semiconductors": 19, "structure_from_the_learned_potential": {"lattice_angstrom": [[4.002, 5.714, 0.0], [-4.002, 5.714, 0.0], [-0.025, 2.908, 40.108]], "species": ["Au", "Au", "Au", "Au", "Au", "Au", "Au", "Au", "Au", "Au", "Au", "Au", "Ga", "Ga", "In", "In", "P", "P", "P", "P", "Ga", "Ga", "In", "In", "P", "P", "Ga", "P", "Ga", "P", "P", "In", "P", "In", "Ga", "P", "Ga", "P", "P", "In", "P", "In", "Ga", "P", "Ga", "P", "P", "In", "P", "In", "Ga", "P", "Ga", "P", "P", "P", "In", "In", "Ga", "Ga", "P", "P", "Au", "Au", "In", "In", "In", "Au", "Au", "Au", "Au", "Au", "Au", "Au", "Au", "Au", "Au", "Au", "Au", "Au", "Au", "Au", "Au", "Au", "Au", "Au", "Au"], "cartesian_positions_angstrom": [[2.015, 4.078, -17.962], [-1.987, 4.077, -17.96], [-1.986, 6.969, -17.899], [2.015, 6.968, -17.907], [0.014, 11.261, -16.434], [0.015, 5.547, -16.433], [0.016, 8.348, -16.292], [0.015, 2.634, -16.292], [-1.986, 4.107, -14.937], [2.016, 4.107, -14.938], [-1.983, 7.025, -14.511], [2.019, 7.025, -14.511], [0.017, 11.288, -13.774], [0.017, 5.574, -13.774], [-1.993, 8.474, -12.199], [2.009, 8.474, -12.199], [0.01, 10.015, -11.819], [0.01, 4.302, -11.819], [-1.993, 7.002, -10.069], [2.008, 7.002, -10.07], [0.007, 11.415, -9.925], [0.007, 5.701, -9.924], [-1.997, 8.548, -8.046], [2.005, 8.548, -8.046], [0.004, 4.386, -7.963], [0.004, 10.1, -7.964], [4.002, 5.714, -6.003], [-2.001, 7.021, -6.003], [0.0, 5.714, -6.003], [2.001, 7.021, -6.003], [0.0, 10.119, -4.002], [2.001, 2.857, -4.002], [0.0, 4.406, -4.002], [-2.001, 2.857, -4.002], [4.002, 5.714, -2.001], [-2.001, 7.021, -2.001], [0.0, 5.714, -2.001], [2.001, 7.021, -2.001], [0.0, 10.119, 0.0], [2.001, 2.857, 0.0], [0.0, 4.406, 0.0], [-2.001, 2.857, 0.0], [4.002, 5.714, 2.001], [-2.001, 7.021, 2.001], [0.0, 5.714, 2.001], [2.001, 7.021, 2.001], [0.0, 10.119, 4.002], [2.001, 2.857, 4.002], [0.0, 4.406, 4.002], [-2.001, 2.857, 4.002], [4.002, 5.714, 6.003], [-2.001, 7.021, 6.003], [0.0, 5.714, 6.003], [2.001, 7.021, 6.003], [0.019, 4.38, 7.957], [-0.026, 10.094, 7.957], [1.997, 8.576, 8.008], [-2.005, 8.508, 8.106], [0.042, 5.668, 9.932], [-0.059, 11.384, 9.931], [1.993, 7.078, 10.052], [-2.007, 6.9, 10.147], [0.518, 4.206, 11.906], [-0.523, 9.918, 11.907], [-2.003, 3.273, 11.892], [-2.006, 7.571, 12.69], [1.995, 6.131, 13.385], [-3.468, 5.559, 14.235], [-0.548, 5.562, 14.234], [-0.199, 2.665, 14.235], [0.187, 8.377, 14.24], [1.988, 4.185, 15.749], [-2.007, 4.059, 16.06], [1.993, 6.981, 16.078], [-2.011, 7.104, 16.053], [-0.052, 8.449, 17.53], [-0.025, 11.271, 17.487], [0.033, 2.734, 17.533], [0.006, 5.559, 17.488], [1.991, 4.154, 19.081], [1.991, 7.002, 19.083], [-2.011, 4.143, 19.068], [-2.01, 6.996, 19.086], [-0.012, 5.565, 20.624], [-0.01, 8.438, 20.643], [-0.008, 11.278, 20.624], [-0.011, 2.724, 20.643]]}, "structure_relaxed_in_r2scan": {"lattice_angstrom": [[4.002, 5.714, 0.0], [-4.002, 5.714, 0.0], [-0.023, 2.902, 39.989]], "species": ["Au", "Au", "Au", "Au", "Au", "Au", "Au", "Au", "Au", "Au", "Au", "Au", "Ga", "Ga", "In", "In", "P", "P", "P", "P", "Ga", "Ga", "In", "In", "P", "P", "Ga", "P", "Ga", "P", "P", "In", "P", "In", "Ga", "P", "Ga", "P", "P", "In", "P", "In", "Ga", "P", "Ga", "P", "P", "In", "P", "In", "Ga", "P", "Ga", "P", "P", "P", "In", "In", "Ga", "Ga", "P", "P", "Au", "Au", "In", "In", "In", "Au", "Au", "Au", "Au", "Au", "Au", "Au", "Au", "Au", "Au", "Au", "Au", "Au", "Au", "Au", "Au", "Au", "Au", "Au", "Au"], "cartesian_positions_angstrom": [[2.014, 4.068, -17.904], [-1.988, 4.071, -17.902], [-1.988, 6.968, -17.876], [2.014, 6.962, -17.872], [0.019, 11.233, -16.463], [0.007, 5.519, -16.463], [0.013, 8.332, -16.292], [0.013, 2.619, -16.292], [-1.988, 4.107, -14.938], [2.014, 4.106, -14.936], [-1.987, 7.017, -14.521], [2.015, 7.006, -14.543], [0.018, 11.258, -13.783], [0.009, 5.544, -13.783], [-1.992, 8.469, -12.217], [2.01, 8.467, -12.236], [0.007, 10.015, -11.818], [0.011, 4.302, -11.818], [-1.994, 7.007, -10.076], [2.007, 7.014, -10.08], [0.004, 11.42, -9.923], [0.009, 5.706, -9.923], [-1.997, 8.546, -8.048], [2.005, 8.547, -8.049], [0.004, 4.392, -7.964], [0.003, 10.105, -7.964], [4.002, 5.714, -6.003], [-2.001, 7.021, -6.003], [0.0, 5.714, -6.003], [2.001, 7.021, -6.003], [0.0, 10.119, -4.002], [2.001, 2.857, -4.002], [0.0, 4.406, -4.002], [-2.001, 2.857, -4.002], [4.002, 5.714, -2.001], [-2.001, 7.021, -2.001], [0.0, 5.714, -2.001], [2.001, 7.021, -2.001], [0.0, 10.119, 0.0], [2.001, 2.857, 0.0], [0.0, 4.406, 0.0], [-2.001, 2.857, 0.0], [4.002, 5.714, 2.001], [-2.001, 7.021, 2.001], [0.0, 5.714, 2.001], [2.001, 7.021, 2.001], [0.0, 10.119, 4.002], [2.001, 2.857, 4.002], [0.0, 4.406, 4.002], [-2.001, 2.857, 4.002], [4.002, 5.714, 6.003], [-2.001, 7.021, 6.003], [0.0, 5.714, 6.003], [2.001, 7.021, 6.003], [0.021, 4.383, 7.953], [-0.026, 10.097, 7.953], [1.999, 8.581, 8.012], [-2.003, 8.505, 8.113], [0.041, 5.652, 9.949], [-0.05, 11.366, 9.948], [1.997, 7.074, 10.077], [-2.006, 6.898, 10.174], [0.515, 4.212, 11.937], [-0.527, 9.924, 11.935], [-2.006, 3.313, 11.87], [-2.007, 7.458, 12.732], [1.996, 6.23, 13.214], [-3.594, 5.565, 14.346], [-0.42, 5.567, 14.35], [-0.181, 2.664, 14.236], [0.167, 8.378, 14.236], [1.993, 4.177, 15.736], [-2.009, 4.041, 16.012], [1.992, 6.947, 16.02], [-2.01, 7.113, 16.04], [-0.04, 8.44, 17.499], [-0.018, 11.256, 17.447], [0.021, 2.725, 17.5], [-0.001, 5.542, 17.448], [1.991, 4.145, 19.044], [1.991, 6.985, 19.009], [-2.011, 4.134, 19.043], [-2.01, 6.981, 19.028], [-0.018, 5.566, 20.551], [-0.007, 8.422, 20.566], [-0.002, 11.279, 20.551], [-0.013, 2.708, 20.566]]}}, {"contact_face": "(100)", "contact_strains_percent": [2.9, -2.0], "area_angstrom2": 68.6, "formula": "Au56Ga19In24P39", "electron_barrier_eV": 1.18, "hole_barrier_eV": 0.55, "interface_energy_J_per_m2": 0.47, "k_mesh": [6, 2, 1], "largest_force_eV_per_angstrom": 0.047, "relaxation_settled": true, "thickest_mixed_layer_angstrom": 1.7, "contact_atoms": 56, "contact_atoms_over_3.6_angstrom_from_the_semiconductors": 31, "structure_from_the_learned_potential": {"lattice_angstrom": [[0.0, 5.714, 0.0], [-12.006, 0.0, 0.0], [-1.816, 2.358, 42.286]], "species": ["Au", "Au", "Au", "Au", "Au", "Au", "Au", "Au", "In", "In", "Au", "Au", "Au", "Au", "Au", "Au", "Au", "Au", "In", "In", "In", "P", "P", "P", "P", "P", "P", "Ga", "Ga", "Ga", "In", "In", "In", "P", "P", "P", "Ga", "P", "Ga", "P", "Ga", "P", "P", "In", "P", "In", "P", "In", "Ga", "P", "Ga", "P", "Ga", "P", "P", "In", "P", "In", "P", "In", "Ga", "P", "Ga", "P", "Ga", "P", "P", "In", "P", "In", "P", "In", "Ga", "P", "Ga", "P", "Ga", "P", "P", "P", "P", "In", "In", "In", "Ga", "Ga", "Ga", "P", "P", "P", "P", "P", "P", "In", "In", "In", "Au", "Ga", "In", "Au", "Au", "Au", "Au", "Au", "Au", "Au", "Au", "Au", "Au", "Au", "Au", "Au", "Au", "Au", "Au", "Au", "Au", "Au", "Au", "Au", "Au", "Au", "Au", "Au", "Au", "Au", "Au", "Au", "Au", "Au", "Au", "Au", "Au", "Au", "Au", "Au", "Au", "Au"], "cartesian_positions_angstrom": [[-5.395, 3.547, -17.111], [-2.441, 3.671, -17.112], [-8.388, 3.426, -16.902], [-8.401, 0.646, -16.952], [-11.574, 0.69, -17.012], [-5.361, 0.68, -17.068], [-2.468, 0.792, -17.094], [-11.54, 3.508, -17.059], [-10.124, 4.882, -15.114], [-2.428, 5.122, -14.649], [-10.163, 2.134, -14.844], [-6.618, 2.051, -14.823], [-3.856, 2.452, -15.006], [-6.754, 4.849, -15.082], [-1.102, 2.411, -14.891], [-4.755, 6.082, -13.468], [-12.099, 0.368, -13.47], [-8.477, 0.517, -13.368], [-6.017, 2.813, -12.2], [-1.916, 2.735, -12.214], [-9.94, 2.749, -12.113], [-3.987, 4.367, -11.99], [-8.012, 4.413, -11.899], [0.052, 4.345, -11.879], [-5.997, 1.306, -10.084], [-2.004, 1.286, -10.09], [-10.001, 1.289, -10.011], [-4.002, 5.685, -9.996], [-7.991, 5.694, -9.92], [-11.995, 5.684, -9.935], [-5.989, 2.834, -8.048], [-2.012, 2.834, -8.056], [-10.005, 2.858, -8.025], [-4.0, 4.405, -7.992], [-7.989, 4.386, -7.951], [-0.013, 4.39, -7.957], [-8.004, 0.0, -6.003], [-10.005, 1.308, -6.003], [-4.002, 0.0, -6.003], [-6.003, 1.308, -6.003], [0.0, 0.0, -6.003], [-2.001, 1.308, -6.003], [-8.004, 4.406, -4.002], [-10.005, 2.857, -4.002], [-4.002, 4.406, -4.002], [-6.003, 2.857, -4.002], [0.0, 4.406, -4.002], [-2.001, 2.857, -4.002], [-8.004, 0.0, -2.001], [-10.005, 1.308, -2.001], [-4.002, 0.0, -2.001], [-6.003, 1.308, -2.001], [0.0, 0.0, -2.001], [-2.001, 1.308, -2.001], [-8.004, 4.406, 0.0], [-10.005, 2.857, 0.0], [-4.002, 4.406, 0.0], [-6.003, 2.857, 0.0], [0.0, 4.406, 0.0], [-2.001, 2.857, 0.0], [-8.004, 0.0, 2.001], [-10.005, 1.308, 2.001], [-4.002, 0.0, 2.001], [-6.003, 1.308, 2.001], [0.0, 0.0, 2.001], [-2.001, 1.308, 2.001], [-8.004, 4.406, 4.002], [-10.005, 2.857, 4.002], [-4.002, 4.406, 4.002], [-6.003, 2.857, 4.002], [0.0, 4.406, 4.002], [-2.001, 2.857, 4.002], [-8.004, 0.0, 6.003], [-10.005, 1.308, 6.003], [-4.002, 0.0, 6.003], [-6.003, 1.308, 6.003], [0.0, 0.0, 6.003], [-2.001, 1.308, 6.003], [-3.993, 4.369, 7.93], [-8.025, 4.378, 7.951], [-12.002, 4.405, 8.001], [-6.014, 2.848, 8.026], [-1.984, 2.831, 8.053], [-10.019, 2.822, 8.066], [-4.017, 5.689, 9.873], [-8.024, 5.662, 9.935], [-12.0, 5.709, 9.997], [-6.014, 1.258, 10.0], [-2.012, 1.279, 10.082], [-10.0, 1.295, 10.119], [-4.064, 4.288, 11.763], [-8.02, 4.312, 11.888], [-12.003, 4.337, 11.929], [-2.017, 2.803, 12.16], [-6.071, 2.696, 12.13], [-10.016, 2.74, 12.262], [-7.19, 5.989, 13.31], [-4.138, 5.776, 13.535], [-11.928, 5.414, 14.296], [-2.375, 1.542, 14.556], [-11.708, 2.431, 14.579], [-9.13, 4.587, 14.813], [-5.58, 1.807, 14.806], [-9.017, 1.764, 14.748], [-2.542, 4.344, 15.014], [-5.661, 4.518, 15.176], [-7.407, 5.961, 16.855], [-1.174, 5.883, 16.952], [-7.357, 3.05, 16.833], [-1.165, 2.978, 16.988], [-10.359, 0.258, 16.902], [-4.154, 3.009, 16.989], [-4.107, 0.236, 17.012], [-10.286, 3.125, 16.972], [-8.763, 4.486, 19.006], [-5.801, 4.487, 18.929], [-2.715, 4.462, 19.063], [-11.736, 4.476, 19.071], [-8.772, 1.627, 18.998], [-5.8, 1.622, 18.925], [-2.708, 1.616, 19.074], [-11.718, 1.614, 19.055], [-7.268, 3.044, 21.049], [-4.289, 3.057, 21.04], [-1.214, 3.039, 21.137], [-10.246, 3.028, 21.132], [-7.276, 5.908, 21.049], [-4.284, 5.915, 21.039], [-1.211, 5.898, 21.136], [-10.247, 5.895, 21.131], [-5.768, 1.644, 23.1], [-2.754, 1.639, 23.132], [-11.74, 1.592, 23.258], [-8.771, 1.595, 23.196], [-5.78, 4.503, 23.101], [-2.772, 4.493, 23.11], [-11.718, 4.447, 23.245], [-8.768, 4.448, 23.168]]}, "structure_relaxed_in_r2scan": {"lattice_angstrom": [[0.0, 5.714, 0.0], [-12.006, 0.0, 0.0], [-1.797, 2.347, 42.19]], "species": ["Au", "Au", "Au", "Au", "Au", "Au", "Au", "Au", "In", "In", "Au", "Au", "Au", "Au", "Au", "Au", "Au", "Au", "In", "In", "In", "P", "P", "P", "P", "P", "P", "Ga", "Ga", "Ga", "In", "In", "In", "P", "P", "P", "Ga", "P", "Ga", "P", "Ga", "P", "P", "In", "P", "In", "P", "In", "Ga", "P", "Ga", "P", "Ga", "P", "P", "In", "P", "In", "P", "In", "Ga", "P", "Ga", "P", "Ga", "P", "P", "In", "P", "In", "P", "In", "Ga", "P", "Ga", "P", "Ga", "P", "P", "P", "P", "In", "In", "In", "Ga", "Ga", "Ga", "P", "P", "P", "P", "P", "P", "In", "In", "In", "Au", "Ga", "In", "Au", "Au", "Au", "Au", "Au", "Au", "Au", "Au", "Au", "Au", "Au", "Au", "Au", "Au", "Au", "Au", "Au", "Au", "Au", "Au", "Au", "Au", "Au", "Au", "Au", "Au", "Au", "Au", "Au", "Au", "Au", "Au", "Au", "Au", "Au", "Au", "Au", "Au", "Au"], "cartesian_positions_angstrom": [[-5.398, 3.545, -17.142], [-2.442, 3.645, -17.136], [-8.382, 3.421, -16.891], [-8.379, 0.639, -16.933], [-11.558, 0.671, -17.036], [-5.362, 0.684, -17.079], [-2.477, 0.781, -17.104], [-11.536, 3.485, -17.062], [-10.123, 4.851, -15.078], [-2.375, 5.118, -14.668], [-10.193, 2.086, -14.868], [-6.615, 2.04, -14.861], [-3.872, 2.458, -15.024], [-6.712, 4.838, -15.093], [-1.147, 2.379, -14.889], [-4.731, 6.078, -13.459], [-12.077, 0.398, -13.417], [-8.428, 0.513, -13.364], [-6.029, 2.801, -12.225], [-1.941, 2.766, -12.211], [-9.961, 2.742, -12.14], [-4.014, 4.368, -11.958], [-8.021, 4.39, -11.892], [0.04, 4.344, -11.856], [-6.013, 1.309, -10.086], [-2.018, 1.29, -10.096], [-10.011, 1.29, -10.022], [-4.018, 5.688, -9.98], [-7.998, 5.69, -9.93], [-12.009, 5.687, -9.931], [-5.998, 2.834, -8.046], [-2.014, 2.833, -8.053], [-10.007, 2.853, -8.025], [-4.005, 4.399, -7.986], [-7.996, 4.386, -7.958], [-0.014, 4.387, -7.958], [-8.004, 0.0, -6.003], [-10.005, 1.308, -6.003], [-4.002, 0.0, -6.003], [-6.003, 1.308, -6.003], [0.0, 0.0, -6.003], [-2.001, 1.308, -6.003], [-8.004, 4.406, -4.002], [-10.005, 2.857, -4.002], [-4.002, 4.406, -4.002], [-6.003, 2.857, -4.002], [0.0, 4.406, -4.002], [-2.001, 2.857, -4.002], [-8.004, 0.0, -2.001], [-10.005, 1.308, -2.001], [-4.002, 0.0, -2.001], [-6.003, 1.308, -2.001], [0.0, 0.0, -2.001], [-2.001, 1.308, -2.001], [-8.004, 4.406, 0.0], [-10.005, 2.857, 0.0], [-4.002, 4.406, 0.0], [-6.003, 2.857, 0.0], [0.0, 4.406, 0.0], [-2.001, 2.857, 0.0], [-8.004, 0.0, 2.001], [-10.005, 1.308, 2.001], [-4.002, 0.0, 2.001], [-6.003, 1.308, 2.001], [0.0, 0.0, 2.001], [-2.001, 1.308, 2.001], [-8.004, 4.406, 4.002], [-10.005, 2.857, 4.002], [-4.002, 4.406, 4.002], [-6.003, 2.857, 4.002], [0.0, 4.406, 4.002], [-2.001, 2.857, 4.002], [-8.004, 0.0, 6.003], [-10.005, 1.308, 6.003], [-4.002, 0.0, 6.003], [-6.003, 1.308, 6.003], [0.0, 0.0, 6.003], [-2.001, 1.308, 6.003], [-3.999, 4.372, 7.934], [-8.025, 4.384, 7.959], [-12.004, 4.402, 7.992], [-6.018, 2.847, 8.03], [-1.988, 2.834, 8.049], [-10.017, 2.821, 8.068], [-4.022, 5.7, 9.87], [-8.021, 5.667, 9.941], [-12.007, 5.716, 9.974], [-6.017, 1.279, 10.023], [-2.018, 1.294, 10.085], [-10.002, 1.298, 10.129], [-4.092, 4.312, 11.761], [-8.015, 4.293, 11.87], [-12.019, 4.358, 11.901], [-2.042, 2.837, 12.165], [-6.068, 2.681, 12.2], [-10.035, 2.762, 12.278], [-7.263, 5.941, 13.361], [-4.091, 5.757, 13.576], [-11.905, 5.371, 14.296], [-2.351, 1.563, 14.58], [-11.696, 2.399, 14.682], [-9.208, 4.595, 14.902], [-5.583, 1.739, 14.838], [-9.041, 1.783, 14.797], [-2.495, 4.345, 15.051], [-5.645, 4.463, 15.162], [-7.372, 5.944, 16.867], [-1.174, 5.883, 16.996], [-7.354, 3.039, 16.851], [-1.167, 2.972, 17.049], [-10.337, 0.263, 17.0], [-4.152, 2.996, 17.015], [-4.137, 0.22, 17.021], [-10.283, 3.114, 17.066], [-8.721, 4.49, 19.007], [-5.788, 4.48, 18.92], [-2.737, 4.467, 19.049], [-11.749, 4.476, 19.083], [-8.726, 1.625, 19.006], [-5.792, 1.619, 18.933], [-2.733, 1.608, 19.085], [-11.728, 1.605, 19.076], [-7.259, 3.04, 21.02], [-4.287, 3.052, 21.006], [-1.2, 3.034, 21.106], [-10.238, 3.029, 21.089], [-7.266, 5.912, 21.03], [-4.284, 5.907, 21.014], [-1.204, 5.902, 21.111], [-10.238, 5.895, 21.094], [-5.755, 1.639, 23.031], [-2.73, 1.632, 23.072], [-11.698, 1.584, 23.208], [-8.783, 1.595, 23.131], [-5.781, 4.486, 23.026], [-2.743, 4.477, 23.023], [-11.691, 4.437, 23.169], [-8.772, 4.441, 23.097]]}}, {"contact_face": "(110)", "contact_strains_percent": [-2.0, -3.0], "area_angstrom2": 68.6, "formula": "Au53Ga18In23P38", "electron_barrier_eV": 1.06, "hole_barrier_eV": 0.67, "interface_energy_J_per_m2": 0.46, "k_mesh": [4, 4, 1], "largest_force_eV_per_angstrom": 0.053, "relaxation_settled": true, "thickest_mixed_layer_angstrom": 3.9, "contact_atoms": 53, "contact_atoms_over_3.6_angstrom_from_the_semiconductors": 26, "structure_from_the_learned_potential": {"lattice_angstrom": [[4.002, 5.714, 0.0], [-8.004, 5.714, 0.0], [-2.672, -0.89, 40.384]], "species": ["Au", "Au", "Au", "Au", "Au", "Au", "Au", "In", "Au", "Au", "Au", "Au", "Au", "In", "Au", "Au", "Au", "Au", "In", "P", "In", "P", "P", "Au", "P", "P", "Ga", "P", "Ga", "Ga", "In", "In", "In", "P", "P", "P", "Ga", "P", "Ga", "P", "Ga", "P", "P", "In", "P", "In", "P", "In", "Ga", "P", "Ga", "P", "Ga", "P", "P", "In", "P", "In", "P", "In", "Ga", "P", "Ga", "P", "Ga", "P", "P", "In", "P", "In", "P", "In", "Ga", "P", "Ga", "P", "Ga", "P", "P", "P", "P", "In", "In", "In", "Ga", "Ga", "Ga", "P", "P", "P", "Au", "P", "P", "In", "In", "In", "Au", "Au", "Au", "Au", "Au", "In", "Au", "Au", "Au", "Au", "Au", "Au", "Au", "Au", "Au", "Au", "Au", "Au", "Au", "Au", "Au", "Au", "Au", "Au", "Au", "Au", "Au", "Au", "Au", "Au", "Au", "Au", "Au", "Au", "Au", "Au"], "cartesian_positions_angstrom": [[1.307, 7.71, -17.131], [-1.362, 6.791, -17.048], [0.018, 2.887, -17.067], [-4.074, 5.843, -16.917], [-5.284, 9.538, -16.938], [-2.65, 10.496, -16.833], [0.643, 5.271, -15.671], [-2.045, 4.409, -15.583], [3.281, 6.314, -15.531], [-5.996, 7.296, -15.317], [-3.298, 8.159, -15.276], [-0.624, 9.098, -15.29], [-0.045, 2.876, -13.888], [1.32, 7.517, -13.871], [-1.338, 6.664, -13.836], [-2.959, 10.726, -13.83], [-4.108, 5.882, -13.75], [2.046, 4.834, -13.217], [-5.694, 7.774, -12.444], [-0.289, 4.943, -12.382], [-1.816, 8.589, -11.984], [-3.824, 4.459, -11.871], [-4.05, 9.893, -11.843], [-1.79, 3.152, -11.581], [2.038, 7.017, -10.1], [-6.042, 6.952, -10.052], [-0.012, 5.765, -10.038], [-2.013, 7.055, -9.96], [-4.034, 11.358, -9.944], [-4.001, 5.716, -9.895], [-1.977, 2.815, -8.059], [-6.029, 8.556, -8.058], [-1.984, 8.598, -7.975], [-0.002, 4.419, -8.045], [-4.016, 10.088, -7.951], [-3.968, 4.391, -7.949], [-4.002, 5.714, -6.003], [-2.001, 7.021, -6.003], [4.002, 5.714, -6.003], [-6.003, 7.021, -6.003], [0.0, 5.714, -6.003], [2.001, 7.021, -6.003], [-4.002, 4.406, -4.002], [-2.001, 8.57, -4.002], [-4.002, 10.119, -4.002], [2.001, 2.857, -4.002], [0.0, 4.406, -4.002], [-2.001, 2.857, -4.002], [-4.002, 5.714, -2.001], [-2.001, 7.021, -2.001], [4.002, 5.714, -2.001], [-6.003, 7.021, -2.001], [0.0, 5.714, -2.001], [2.001, 7.021, -2.001], [-4.002, 4.406, 0.0], [-2.001, 8.57, 0.0], [-4.002, 10.119, 0.0], [2.001, 2.857, 0.0], [0.0, 4.406, 0.0], [-2.001, 2.857, 0.0], [-4.002, 5.714, 2.001], [-2.001, 7.021, 2.001], [4.002, 5.714, 2.001], [-6.003, 7.021, 2.001], [0.0, 5.714, 2.001], [2.001, 7.021, 2.001], [-4.002, 4.406, 4.002], [-2.001, 8.57, 4.002], [-4.002, 10.119, 4.002], [2.001, 2.857, 4.002], [0.0, 4.406, 4.002], [-2.001, 2.857, 4.002], [-4.002, 5.714, 6.003], [-2.001, 7.021, 6.003], [4.002, 5.714, 6.003], [-6.003, 7.021, 6.003], [0.0, 5.714, 6.003], [2.001, 7.021, 6.003], [-0.015, 4.376, 7.964], [-4.021, 10.091, 7.974], [-3.976, 4.416, 7.991], [-1.991, 8.611, 7.973], [-6.022, 8.54, 8.07], [-2.001, 2.81, 8.051], [-0.031, 5.759, 9.861], [-3.997, 5.75, 9.962], [-3.996, 11.296, 10.022], [-2.003, 7.088, 9.969], [2.044, 6.913, 10.028], [-6.053, 6.974, 10.104], [-2.362, 2.909, 11.558], [-4.032, 9.897, 11.984], [-3.928, 4.591, 12.018], [-1.827, 8.526, 12.1], [-0.371, 4.846, 12.339], [-5.834, 7.736, 12.549], [2.277, 4.604, 13.672], [-6.876, 5.249, 13.859], [-4.04, 6.032, 13.912], [-1.316, 6.805, 14.104], [-0.008, 2.877, 14.143], [1.334, 7.686, 14.138], [-3.353, 8.308, 15.484], [-0.712, 9.25, 15.543], [-2.058, 4.428, 15.59], [-5.963, 7.277, 15.594], [0.613, 5.346, 15.72], [3.287, 6.336, 15.736], [-4.005, 5.861, 17.106], [-5.336, 9.617, 17.127], [-2.676, 10.58, 17.096], [-1.362, 6.824, 17.172], [-0.008, 2.97, 17.216], [1.288, 7.799, 17.246], [0.654, 5.351, 18.738], [-3.351, 8.237, 18.698], [-2.025, 4.44, 18.742], [3.328, 6.279, 18.732], [-6.003, 7.247, 18.691], [-0.696, 9.218, 18.73], [-0.005, 2.951, 20.264], [-4.02, 5.887, 20.271], [1.322, 7.722, 20.278], [-5.348, 9.636, 20.285], [-2.684, 10.621, 20.272], [-1.35, 6.816, 20.248], [3.331, 6.285, 21.849], [-0.694, 9.214, 21.787], [0.68, 5.303, 21.827], [-6.019, 7.286, 21.844], [-3.368, 8.286, 21.832], [-1.999, 4.393, 21.76]]}, "structure_relaxed_in_r2scan": {"lattice_angstrom": [[4.002, 5.714, 0.0], [-8.004, 5.714, 0.0], [-2.664, -0.886, 40.311]], "species": ["Au", "Au", "Au", "Au", "Au", "Au", "Au", "In", "Au", "Au", "Au", "Au", "Au", "In", "Au", "Au", "Au", "Au", "In", "P", "In", "P", "P", "Au", "P", "P", "Ga", "P", "Ga", "Ga", "In", "In", "In", "P", "P", "P", "Ga", "P", "Ga", "P", "Ga", "P", "P", "In", "P", "In", "P", "In", "Ga", "P", "Ga", "P", "Ga", "P", "P", "In", "P", "In", "P", "In", "Ga", "P", "Ga", "P", "Ga", "P", "P", "In", "P", "In", "P", "In", "Ga", "P", "Ga", "P", "Ga", "P", "P", "P", "P", "In", "In", "In", "Ga", "Ga", "Ga", "P", "P", "P", "Au", "P", "P", "In", "In", "In", "Au", "Au", "Au", "Au", "Au", "In", "Au", "Au", "Au", "Au", "Au", "Au", "Au", "Au", "Au", "Au", "Au", "Au", "Au", "Au", "Au", "Au", "Au", "Au", "Au", "Au", "Au", "Au", "Au", "Au", "Au", "Au", "Au", "Au", "Au", "Au"], "cartesian_positions_angstrom": [[1.299, 7.712, -17.133], [-1.368, 6.778, -17.061], [0.013, 2.865, -17.045], [-4.06, 5.838, -16.912], [-5.28, 9.533, -16.936], [-2.654, 10.49, -16.831], [0.66, 5.278, -15.707], [-2.039, 4.416, -15.544], [3.307, 6.274, -15.481], [-5.992, 7.287, -15.325], [-3.286, 8.13, -15.266], [-0.644, 9.07, -15.314], [-0.014, 2.904, -13.915], [1.311, 7.56, -13.917], [-1.329, 6.628, -13.818], [-2.902, 10.645, -13.835], [-4.145, 5.868, -13.752], [2.002, 4.931, -13.158], [-5.702, 7.794, -12.468], [-0.304, 4.95, -12.351], [-1.819, 8.591, -11.98], [-3.822, 4.449, -11.872], [-4.079, 9.898, -11.868], [-1.774, 3.111, -11.612], [2.04, 7.026, -10.076], [-6.046, 6.968, -10.061], [-0.0, 5.778, -10.018], [-2.014, 7.053, -9.962], [-4.03, 11.361, -9.961], [-4.01, 5.721, -9.908], [-1.978, 2.826, -8.039], [-6.029, 8.554, -8.056], [-1.989, 8.598, -7.976], [-0.001, 4.42, -8.038], [-4.018, 10.094, -7.963], [-3.973, 4.395, -7.957], [-4.002, 5.714, -6.003], [-2.001, 7.021, -6.003], [4.002, 5.714, -6.003], [-6.003, 7.021, -6.003], [0.0, 5.714, -6.003], [2.001, 7.021, -6.003], [-4.002, 4.406, -4.002], [-2.001, 8.57, -4.002], [-4.002, 10.119, -4.002], [2.001, 2.857, -4.002], [0.0, 4.406, -4.002], [-2.001, 2.857, -4.002], [-4.002, 5.714, -2.001], [-2.001, 7.021, -2.001], [4.002, 5.714, -2.001], [-6.003, 7.021, -2.001], [0.0, 5.714, -2.001], [2.001, 7.021, -2.001], [-4.002, 4.406, 0.0], [-2.001, 8.57, 0.0], [-4.002, 10.119, 0.0], [2.001, 2.857, 0.0], [0.0, 4.406, 0.0], [-2.001, 2.857, 0.0], [-4.002, 5.714, 2.001], [-2.001, 7.021, 2.001], [4.002, 5.714, 2.001], [-6.003, 7.021, 2.001], [0.0, 5.714, 2.001], [2.001, 7.021, 2.001], [-4.002, 4.406, 4.002], [-2.001, 8.57, 4.002], [-4.002, 10.119, 4.002], [2.001, 2.857, 4.002], [0.0, 4.406, 4.002], [-2.001, 2.857, 4.002], [-4.002, 5.714, 6.003], [-2.001, 7.021, 6.003], [4.002, 5.714, 6.003], [-6.003, 7.021, 6.003], [0.0, 5.714, 6.003], [2.001, 7.021, 6.003], [-0.015, 4.367, 7.96], [-4.016, 10.105, 7.989], [-3.978, 4.418, 7.997], [-1.994, 8.615, 7.968], [-6.013, 8.544, 8.066], [-2.007, 2.811, 8.045], [-0.037, 5.752, 9.86], [-4.002, 5.768, 9.96], [-3.98, 11.309, 10.041], [-2.001, 7.094, 9.961], [2.041, 6.902, 10.026], [-6.048, 7.003, 10.115], [-2.328, 2.9, 11.55], [-4.021, 9.929, 12.019], [-3.903, 4.582, 12.002], [-1.816, 8.513, 12.104], [-0.422, 4.859, 12.365], [-5.85, 7.729, 12.592], [2.217, 4.629, 13.65], [-6.828, 5.215, 13.881], [-4.035, 6.019, 13.899], [-1.307, 6.8, 14.118], [-0.008, 2.878, 14.182], [1.342, 7.686, 14.143], [-3.352, 8.291, 15.495], [-0.719, 9.253, 15.542], [-2.066, 4.421, 15.586], [-5.954, 7.262, 15.614], [0.623, 5.352, 15.757], [3.301, 6.3, 15.735], [-3.993, 5.852, 17.117], [-5.331, 9.598, 17.135], [-2.675, 10.562, 17.098], [-1.356, 6.814, 17.17], [-0.008, 2.953, 17.235], [1.293, 7.803, 17.246], [0.649, 5.353, 18.717], [-3.339, 8.24, 18.708], [-2.024, 4.434, 18.738], [3.319, 6.27, 18.711], [-5.988, 7.245, 18.676], [-0.7, 9.222, 18.714], [0.002, 2.939, 20.22], [-4.014, 5.896, 20.23], [1.324, 7.717, 20.258], [-5.358, 9.641, 20.259], [-2.686, 10.639, 20.23], [-1.342, 6.819, 20.229], [3.34, 6.289, 21.788], [-0.695, 9.216, 21.74], [0.684, 5.3, 21.791], [-6.018, 7.292, 21.774], [-3.376, 8.312, 21.789], [-1.989, 4.385, 21.694]]}}, {"contact_face": "(111)", "contact_strains_percent": [5.7, -2.0], "area_angstrom2": 91.5, "formula": "Au70Ga24In30P51", "electron_barrier_eV": 1.0, "hole_barrier_eV": 0.74, "interface_energy_J_per_m2": 0.56, "k_mesh": [6, 2, 1], "largest_force_eV_per_angstrom": 0.05, "relaxation_settled": true, "thickest_mixed_layer_angstrom": 1.9, "contact_atoms": 70, "contact_atoms_over_3.6_angstrom_from_the_semiconductors": 42, "structure_from_the_learned_potential": {"lattice_angstrom": [[0.0, 5.714, 0.0], [-16.008, 0.0, 0.0], [-6.584, -0.757, 40.497]], "species": ["Au", "Au", "Au", "Au", "Au", "Au", "Au", "Au", "Au", "Au", "Au", "Au", "Au", "Au", "Au", "Au", "Au", "Au", "Au", "Au", "Au", "Au", "In", "Au", "In", "In", "P", "In", "P", "In", "P", "P", "P", "P", "P", "P", "Ga", "Ga", "Ga", "Ga", "In", "In", "In", "In", "P", "P", "P", "P", "Ga", "P", "Ga", "P", "Ga", "P", "Ga", "P", "P", "In", "P", "In", "P", "In", "P", "In", "Ga", "P", "Ga", "P", "Ga", "P", "Ga", "P", "P", "In", "P", "In", "P", "In", "P", "In", "Ga", "P", "Ga", "P", "Ga", "P", "Ga", "P", "P", "In", "P", "In", "P", "In", "P", "In", "Ga", "P", "Ga", "P", "Ga", "P", "Ga", "P", "P", "P", "P", "P", "In", "In", "In", "In", "Ga", "Ga", "Ga", "Ga", "P", "P", "P", "P", "P", "P", "P", "In", "In", "In", "Au", "In", "In", "Au", "Au", "Au", "Au", "Au", "Au", "Au", "Au", "Au", "Au", "Au", "Au", "Au", "Au", "Au", "Au", "Au", "Au", "Au", "Au", "Au", "Au", "Au", "Au", "Au", "Au", "Au", "Au", "Au", "Au", "Au", "Au", "Au", "Au", "Au", "Au", "Au", "Au", "Au", "Au", "Au", "Au", "Au", "Au", "Au", "Au"], "cartesian_positions_angstrom": [[-4.225, 2.812, -16.798], [-12.118, 1.194, -16.811], [-9.545, 2.779, -16.856], [-14.847, 2.776, -16.78], [-1.34, 1.274, -16.715], [-6.897, 1.291, -16.753], [-12.228, 4.081, -16.797], [-9.469, 5.645, -16.78], [-4.107, 5.686, -16.678], [-6.892, 4.193, -16.757], [-14.743, 5.616, -16.544], [-1.448, 4.183, -16.474], [-2.67, 2.422, -14.512], [-13.144, 2.425, -14.534], [-10.432, 4.223, -14.562], [-7.911, 2.677, -14.468], [-5.242, 4.248, -14.477], [-5.332, 1.377, -14.361], [-10.46, 1.36, -14.368], [-15.911, 2.301, -14.222], [-7.87, 5.611, -14.122], [-12.971, 5.388, -14.18], [-2.685, 5.465, -14.087], [-15.872, 5.236, -14.055], [-6.022, 2.802, -12.085], [-9.998, 2.863, -12.067], [-12.064, 4.441, -12.078], [-14.039, 2.808, -11.997], [-3.922, 4.39, -11.977], [-1.927, 2.765, -11.918], [-7.98, 4.437, -11.983], [-0.001, 4.393, -11.831], [-10.007, 1.305, -10.064], [-5.988, 1.305, -10.042], [-13.995, 1.283, -10.003], [-1.997, 1.246, -9.948], [-12.005, 5.7, -10.05], [-4.01, 5.699, -9.994], [-7.998, 5.719, -10.0], [-15.985, 5.712, -9.902], [-10.004, 2.848, -8.032], [-6.01, 2.855, -8.021], [-13.973, 2.856, -8.013], [-2.011, 2.868, -7.997], [-11.988, 4.421, -8.017], [-4.014, 4.407, -7.992], [-8.006, 4.415, -8.0], [0.014, 4.38, -7.952], [-12.006, 0.0, -6.003], [-14.007, 1.308, -6.003], [-8.004, 0.0, -6.003], [-10.005, 1.308, -6.003], [-4.002, 0.0, -6.003], [-6.003, 1.308, -6.003], [0.0, 0.0, -6.003], [-2.001, 1.308, -6.003], [-12.006, 4.406, -4.002], [-14.007, 2.857, -4.002], [-8.004, 4.406, -4.002], [-10.005, 2.857, -4.002], [-4.002, 4.406, -4.002], [-6.003, 2.857, -4.002], [0.0, 4.406, -4.002], [-2.001, 2.857, -4.002], [-12.006, 0.0, -2.001], [-14.007, 1.308, -2.001], [-8.004, 0.0, -2.001], [-10.005, 1.308, -2.001], [-4.002, 0.0, -2.001], [-6.003, 1.308, -2.001], [0.0, 0.0, -2.001], [-2.001, 1.308, -2.001], [-12.006, 4.406, 0.0], [-14.007, 2.857, 0.0], [-8.004, 4.406, 0.0], [-10.005, 2.857, 0.0], [-4.002, 4.406, 0.0], [-6.003, 2.857, 0.0], [0.0, 4.406, 0.0], [-2.001, 2.857, 0.0], [-12.006, 0.0, 2.001], [-14.007, 1.308, 2.001], [-8.004, 0.0, 2.001], [-10.005, 1.308, 2.001], [-4.002, 0.0, 2.001], [-6.003, 1.308, 2.001], [0.0, 0.0, 2.001], [-2.001, 1.308, 2.001], [-12.006, 4.406, 4.002], [-14.007, 2.857, 4.002], [-8.004, 4.406, 4.002], [-10.005, 2.857, 4.002], [-4.002, 4.406, 4.002], [-6.003, 2.857, 4.002], [0.0, 4.406, 4.002], [-2.001, 2.857, 4.002], [-12.006, 0.0, 6.003], [-14.007, 1.308, 6.003], [-8.004, 0.0, 6.003], [-10.005, 1.308, 6.003], [-4.002, 0.0, 6.003], [-6.003, 1.308, 6.003], [0.0, 0.0, 6.003], [-2.001, 1.308, 6.003], [-4.009, 4.399, 7.961], [-16.008, 4.385, 7.965], [-11.994, 4.393, 7.99], [-8.02, 4.412, 8.011], [-2.007, 2.861, 7.999], [-6.031, 2.858, 8.023], [-13.992, 2.85, 8.023], [-10.001, 2.821, 8.055], [-4.012, 5.761, 9.896], [-0.02, 5.645, 9.954], [-11.983, 5.655, 10.01], [-8.029, 5.685, 10.045], [-14.021, 1.23, 9.99], [-1.979, 1.311, 10.008], [-6.021, 1.28, 10.017], [-10.017, 1.286, 10.087], [-3.994, 4.416, 11.809], [-12.052, 4.32, 11.98], [-8.034, 4.366, 12.035], [-6.008, 2.852, 11.987], [-1.956, 2.889, 12.019], [-13.982, 2.612, 12.088], [-15.917, 4.697, 12.222], [-10.015, 2.758, 12.188], [-4.062, 5.679, 14.069], [-12.185, 5.323, 14.158], [-14.865, 0.77, 14.205], [-7.416, 4.95, 14.27], [-9.612, 1.067, 14.294], [-1.564, 1.578, 14.362], [-4.238, 2.653, 14.357], [-12.069, 2.397, 14.398], [-6.969, 2.02, 14.409], [-1.465, 4.45, 14.56], [-14.745, 3.584, 14.535], [-5.31, 4.655, 16.362], [-10.511, 5.005, 16.561], [-13.099, 0.726, 16.624], [-7.964, 3.469, 16.687], [-7.945, 0.582, 16.707], [-2.593, 0.289, 16.72], [-15.846, 2.04, 16.727], [-10.505, 2.172, 16.76], [-13.068, 3.607, 16.783], [-2.629, 3.151, 16.752], [-15.737, 4.94, 16.762], [-5.319, 1.776, 16.788], [-3.549, 1.809, 19.043], [-3.613, 4.679, 19.009], [-6.207, 3.354, 19.038], [-8.817, 2.011, 19.095], [-6.212, 0.45, 19.079], [-8.845, 4.875, 19.09], [-11.429, 3.519, 19.126], [-14.116, 2.077, 19.026], [-11.461, 0.647, 19.094], [-14.088, 4.955, 19.076], [-0.845, 3.426, 19.015], [-0.835, 0.56, 19.014], [-4.478, 3.334, 21.375], [-4.477, 0.458, 21.415], [-7.073, 4.79, 21.492], [-9.703, 3.466, 21.485], [-7.133, 1.969, 21.442], [-9.752, 0.595, 21.475], [-12.41, 4.896, 21.45], [-15.116, 3.476, 21.342], [-12.474, 2.037, 21.411], [-15.141, 0.612, 21.354], [-1.801, 4.798, 21.334], [-1.819, 1.948, 21.332]]}, "structure_relaxed_in_r2scan": {"lattice_angstrom": [[0.0, 5.714, 0.0], [-16.008, 0.0, 0.0], [-6.577, -0.69, 40.364]], "species": ["Au", "Au", "Au", "Au", "Au", "Au", "Au", "Au", "Au", "Au", "Au", "Au", "Au", "Au", "Au", "Au", "Au", "Au", "Au", "Au", "Au", "Au", "In", "Au", "In", "In", "P", "In", "P", "In", "P", "P", "P", "P", "P", "P", "Ga", "Ga", "Ga", "Ga", "In", "In", "In", "In", "P", "P", "P", "P", "Ga", "P", "Ga", "P", "Ga", "P", "Ga", "P", "P", "In", "P", "In", "P", "In", "P", "In", "Ga", "P", "Ga", "P", "Ga", "P", "Ga", "P", "P", "In", "P", "In", "P", "In", "P", "In", "Ga", "P", "Ga", "P", "Ga", "P", "Ga", "P", "P", "In", "P", "In", "P", "In", "P", "In", "Ga", "P", "Ga", "P", "Ga", "P", "Ga", "P", "P", "P", "P", "P", "In", "In", "In", "In", "Ga", "Ga", "Ga", "Ga", "P", "P", "P", "P", "P", "P", "P", "In", "In", "In", "Au", "In", "In", "Au", "Au", "Au", "Au", "Au", "Au", "Au", "Au", "Au", "Au", "Au", "Au", "Au", "Au", "Au", "Au", "Au", "Au", "Au", "Au", "Au", "Au", "Au", "Au", "Au", "Au", "Au", "Au", "Au", "Au", "Au", "Au", "Au", "Au", "Au", "Au", "Au", "Au", "Au", "Au", "Au", "Au", "Au", "Au", "Au", "Au"], "cartesian_positions_angstrom": [[-4.264, 2.788, -16.764], [-12.092, 1.176, -16.805], [-9.551, 2.755, -16.872], [-14.843, 2.765, -16.751], [-1.286, 1.208, -16.68], [-6.92, 1.262, -16.776], [-12.231, 4.058, -16.768], [-9.466, 5.626, -16.807], [-4.119, 5.666, -16.663], [-6.933, 4.166, -16.762], [-14.684, 5.607, -16.508], [-1.396, 4.134, -16.452], [-2.632, 2.38, -14.542], [-13.128, 2.408, -14.53], [-10.372, 4.209, -14.598], [-7.92, 2.648, -14.478], [-5.319, 4.275, -14.486], [-5.346, 1.402, -14.413], [-10.428, 1.341, -14.395], [-15.891, 2.258, -14.191], [-7.87, 5.589, -14.08], [-12.908, 5.37, -14.162], [-2.706, 5.392, -14.143], [-15.872, 5.196, -14.062], [-6.013, 2.809, -12.104], [-10.032, 2.889, -12.086], [-12.086, 4.449, -12.032], [-14.044, 2.809, -12.007], [-3.939, 4.413, -11.951], [-1.962, 2.771, -11.936], [-7.988, 4.435, -11.952], [-0.019, 4.381, -11.834], [-10.018, 1.322, -10.075], [-5.991, 1.316, -10.046], [-14.004, 1.289, -10.002], [-1.999, 1.253, -9.955], [-12.011, 5.713, -10.028], [-4.011, 5.705, -9.975], [-8.005, 5.743, -9.994], [-15.99, 5.713, -9.908], [-10.007, 2.852, -8.036], [-6.015, 2.859, -8.025], [-13.981, 2.86, -8.014], [-2.009, 2.868, -8.003], [-11.994, 4.42, -8.012], [-4.016, 4.403, -7.984], [-8.011, 4.42, -8.005], [0.011, 4.382, -7.957], [-12.006, 0.0, -6.003], [-14.007, 1.308, -6.003], [-8.004, 0.0, -6.003], [-10.005, 1.308, -6.003], [-4.002, 0.0, -6.003], [-6.003, 1.308, -6.003], [0.0, 0.0, -6.003], [-2.001, 1.308, -6.003], [-12.006, 4.406, -4.002], [-14.007, 2.857, -4.002], [-8.004, 4.406, -4.002], [-10.005, 2.857, -4.002], [-4.002, 4.406, -4.002], [-6.003, 2.857, -4.002], [0.0, 4.406, -4.002], [-2.001, 2.857, -4.002], [-12.006, 0.0, -2.001], [-14.007, 1.308, -2.001], [-8.004, 0.0, -2.001], [-10.005, 1.308, -2.001], [-4.002, 0.0, -2.001], [-6.003, 1.308, -2.001], [0.0, 0.0, -2.001], [-2.001, 1.308, -2.001], [-12.006, 4.406, 0.0], [-14.007, 2.857, 0.0], [-8.004, 4.406, 0.0], [-10.005, 2.857, 0.0], [-4.002, 4.406, 0.0], [-6.003, 2.857, 0.0], [0.0, 4.406, 0.0], [-2.001, 2.857, 0.0], [-12.006, 0.0, 2.001], [-14.007, 1.308, 2.001], [-8.004, 0.0, 2.001], [-10.005, 1.308, 2.001], [-4.002, 0.0, 2.001], [-6.003, 1.308, 2.001], [0.0, 0.0, 2.001], [-2.001, 1.308, 2.001], [-12.006, 4.406, 4.002], [-14.007, 2.857, 4.002], [-8.004, 4.406, 4.002], [-10.005, 2.857, 4.002], [-4.002, 4.406, 4.002], [-6.003, 2.857, 4.002], [0.0, 4.406, 4.002], [-2.001, 2.857, 4.002], [-12.006, 0.0, 6.003], [-14.007, 1.308, 6.003], [-8.004, 0.0, 6.003], [-10.005, 1.308, 6.003], [-4.002, 0.0, 6.003], [-6.003, 1.308, 6.003], [0.0, 0.0, 6.003], [-2.001, 1.308, 6.003], [-4.004, 4.393, 7.959], [-16.002, 4.386, 7.967], [-11.994, 4.396, 8.001], [-8.024, 4.414, 8.022], [-1.994, 2.857, 8.006], [-6.031, 2.862, 8.026], [-13.994, 2.846, 8.032], [-10.002, 2.822, 8.062], [-3.996, 5.77, 9.882], [-0.028, 5.632, 9.972], [-11.986, 5.675, 10.013], [-8.026, 5.687, 10.058], [-14.027, 1.234, 10.01], [-1.972, 1.324, 10.026], [-6.012, 1.278, 10.019], [-10.014, 1.295, 10.105], [-3.965, 4.424, 11.791], [-12.054, 4.328, 11.97], [-7.992, 4.342, 12.024], [-5.961, 2.825, 12.011], [-1.938, 2.882, 12.064], [-13.956, 2.584, 12.136], [-15.873, 4.68, 12.25], [-10.008, 2.772, 12.224], [-3.988, 5.589, 14.108], [-12.175, 5.241, 14.185], [-14.866, 0.763, 14.256], [-7.467, 4.942, 14.275], [-9.641, 1.055, 14.305], [-1.585, 1.598, 14.431], [-4.294, 2.578, 14.378], [-12.102, 2.327, 14.402], [-7.02, 2.023, 14.419], [-1.406, 4.466, 14.609], [-14.721, 3.584, 14.576], [-5.366, 4.642, 16.355], [-10.513, 4.988, 16.58], [-13.071, 0.702, 16.645], [-7.997, 3.463, 16.686], [-7.966, 0.572, 16.714], [-2.652, 0.263, 16.732], [-15.822, 2.07, 16.729], [-10.502, 2.159, 16.761], [-13.029, 3.586, 16.793], [-2.666, 3.13, 16.737], [-15.699, 4.977, 16.797], [-5.352, 1.762, 16.805], [-3.577, 1.797, 19.009], [-3.628, 4.671, 18.986], [-6.218, 3.353, 18.997], [-8.809, 2.011, 19.067], [-6.229, 0.44, 19.068], [-8.843, 4.874, 19.07], [-11.393, 3.504, 19.111], [-14.095, 2.079, 18.974], [-11.43, 0.64, 19.063], [-14.045, 4.958, 19.055], [-0.863, 3.45, 18.949], [-0.859, 0.586, 18.96], [-4.484, 3.346, 21.304], [-4.486, 0.473, 21.36], [-7.064, 4.782, 21.416], [-9.682, 3.474, 21.443], [-7.144, 1.974, 21.378], [-9.729, 0.616, 21.413], [-12.377, 4.904, 21.371], [-15.119, 3.494, 21.233], [-12.474, 2.046, 21.33], [-15.148, 0.639, 21.243], [-1.806, 4.814, 21.247], [-1.837, 1.976, 21.239]]}}], "notes_on_the_results": {"notes": ["in 3 of its 4 cells the two crystals have mixed, so the interface isn't abrupt: the barrier there is that of the mixed layer found, and not of the contact's own crystal and face, and the interface energy includes the heat of that reaction, as far as this thin cell and short search let it go", "the search could add or remove atoms at the chemical potentials given, as if from a reservoir, and the interface energy includes what that gained; had the two crystals been their only source, with pure elements left over or the alloy's proportions shifted, the same cells would give 0.65 J/m², or less if those elements reacted in turn"]}, "run_times": ["structure search with the learned potential PET-MAD, 4 runs (87 to 175 atoms): 410 to 667 s each on 16 vCPUs (AMD EPYC).", "r²SCAN relaxation in our DFT code, 4 runs (87 to 175 atoms): 109 to 337 s each on 16 vCPUs (AMD EPYC, Intel Xeon).", "r²SCAN single point in our DFT code (87 atoms): 331 s on 16 vCPUs (Intel Xeon).", "r²SCAN single point in our DFT code, 2 runs (132 to 138 atoms): 276 to 301 s each on 16 vCPUs (AMD EPYC, Intel Xeon).", "r²SCAN single point in our DFT code (175 atoms): 529 s on 60 vCPUs (Intel Xeon)."]}